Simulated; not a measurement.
{"formula": "Sr3ScIrO6", "space_group": "R-3c", "property": "Seebeck coefficient against doping and temperature", "of": {"carriers": "holes"}, "method": {"name": "Boltzmann equation at a constant relaxation time, on HSE06's bands with spin–orbit coupling, as our own script fitted them to its levels and r²SCAN's", "program": "The DFT code and BoltzTraP2 26.3.1", "known_error": "In our only tests with gaps over 1 eV in r²SCAN, on three oxides and TiCoSb, whose gaps reach 2.2 eV, it fell short of all 14 measured coefficients, typically by a third."}, "notes": ["BoltzTraP2 interpolated the bands from 109 k-points that symmetry leaves distinct, and misses further points near the edges by about 1 meV.", "Each mass is that of one parabolic band with as many holes and the same conductivity or Seebeck coefficient.", "The values without an axis are for grains of all orientations side by side.", "While one sign of carrier conducts, the coefficient depends on how the relaxation time changes with energy, and not on its length. The second set of values has scattering in proportion to the density of states, which in doped crystals missed measurements by more, nearly always falling short, and sometimes had the wrong sign.", "Doping only moves the Fermi level in the static crystal's bands, which is crude at 10²¹ per cm³. Phonon drag and polarons are left out, and whether the crystal can be so doped or so heated isn't calculated.", "The remaining notes are on the crystal's structure and ground state.", "In our tests on compounds of Rh, Ir, Pd, Pt or Au with oxygen or a halogen, the gap in r²SCAN was typically 30 to 50% narrower than HSE06's, which may itself be too wide.", "With spin–orbit coupling a gap in r²SCAN is usually too narrow, so it needn't be nearer the real one than the gap without."], "caution": "Some of these results are doubtful; see the notes after them.", "structure": {"cell": {"a": 9.674, "c": 11.141}, "sites": [["Sr", "18e", 0.3692, 0, 0.25], ["Sc", "6a", 0, 0, 0.25], ["Ir", "6b", 0, 0, 0], ["O", "36f", 0.0198, 0.1731, 0.3799]], "relaxed_in": "r²SCAN", "starting_structure": "a guess, made by putting other elements into another crystal's structure, and relaxing or resizing it with learned potentials"}, "values": {"net_doping_per_cm3": [1e+18, 1e+19, 1e+20, 1e+21], "seebeck_coefficient_microvolt_per_K": {"300 K": [784, 586, 387, 182], "600 K": [799, 601, 402, 197], "900 K": [807, 608, 410, 205]}, "seebeck_coefficient_with_scattering_by_density_of_states_microvolt_per_K": {"300 K": [798, 600, 401, 198], "600 K": [808, 609, 410, 205], "900 K": [812, 614, 415, 210]}, "seebeck_coefficient_by_axis_microvolt_per_K": {"a": {"300 K": [773, 575, 376, 174], "600 K": [800, 602, 403, 200], "900 K": [810, 612, 413, 210]}, "c": {"300 K": [793, 595, 395, 188], "600 K": [799, 600, 401, 195], "900 K": [804, 606, 407, 202]}}, "conductivity_over_relaxation_time_1e18_per_ohm_m_s": {"300 K": [0.0028, 0.028, 0.28, 2.7], "600 K": [0.002, 0.02, 0.2, 1.8], "900 K": [0.0014, 0.014, 0.14, 1.3]}, "conductivity_over_relaxation_time_by_axis_1e18_per_ohm_m_s": {"a": {"300 K": [0.0019, 0.019, 0.18, 1.7], "600 K": [0.0013, 0.013, 0.13, 1.2], "900 K": [0.00094, 0.0094, 0.093, 0.87]}, "c": {"300 K": [0.0047, 0.047, 0.47, 4.6], "600 K": [0.0034, 0.034, 0.34, 3.2], "900 K": [0.0025, 0.025, 0.25, 2.3]}}, "fermi_level_below_the_valence_band_top_eV": {"300 K": [-0.19, -0.13, -0.07, -0.01], "600 K": [-0.42, -0.3, -0.18, -0.05], "900 K": [-0.65, -0.48, -0.3, -0.11]}, "conductivity_mass_in_electron_masses": {"300 K": [10, 10, 10, 11], "600 K": [14, 14, 14, 15], "900 K": [19, 19, 20, 21]}, "seebeck_mass_in_electron_masses": {"300 K": [9.5, 9.5, 9.4, 8.2], "600 K": [5.3, 5.3, 5.3, 4.7], "900 K": [3.8, 3.8, 3.7, 3.4]}, "highest_power_factor_over_relaxation_time_1e10_W_per_m_K2_s": {"300 K": 8.9, "600 K": 7.2, "900 K": 5.6}, "doping_at_that_power_factor_per_cm3": {"300 K": 9e+20, "600 K": 1e+21, "900 K": 1e+21}, "seebeck_coefficient_at_that_power_factor_microvolt_per_K": {"300 K": 193, "600 K": 201, "900 K": 205}, "gap_of_these_bands_eV": 3.82}, "ground_state": {"method": "r²SCAN", "program": "dft", "energy_above_hull_meV_per_atom": 0, "magnetic_order": "none"}, "notes_on_the_results": {"notes": ["The holes are so heavy that they may hop rather than move in bands, which the calculation assumes.", "The bands are r²SCAN's, corrected by a fit to HSE06's own levels at 60 k-points. Near the edges the fit misses a point that is left out of it by about 25 meV, on average.", "The bands have a gap of 3.82 eV, against a gap of 2.71 eV in r²SCAN with spin–orbit coupling.", "Within 0.3 eV of their top, the valence bands have maxima at the zone-boundary point k = (0.5, 0.5, 0) (one valley), at Γ (one valley, 0.01 eV lower) and at the zone-boundary point k = (0, 1, 0.5) (one valley, 0.03 eV lower). Here k is in the reciprocal axes of the conventional cell. Near the conduction band's bottom the fit misses one of HSE06's own levels by 117 meV. Valleys with a barrier of under 15 meV between them count as one.", "The highest power factor is sought among the dopings of 10¹⁷ to 10²¹ per cm³ that give the coefficient the carriers' own sign, and leave the Fermi level within 0.5 eV of the gap. At 900 K it is still rising at one of those limits."]}, "run_times": {"this_property": ["r²SCAN+SOC single point with band energies, 6 runs (22 atoms, 32 k-points): from 13 s (bands at 23 k-points) to 38 s (bands at 73 k-points) on 16 vCPUs, summing to 2.1 min.", "Gaussian-process model of a hybrid's correction to the bands, 5 runs: 1 to 3 s each on 4 vCPUs (AMD EPYC), summing to 10 s.", "HSE06+SOC single point with band energies, 9 runs (22 atoms, 3×3×3 k-mesh, bands at 6 k-points, light settings): 2.0 to 3.8 min each on 32 vCPUs (Intel Xeon), summing to 25 min.", "BoltzTraP2, band interpolation and Boltzmann transport (22 atoms, 15 bands, 109 irreducible k-points): 4 s on 4 vCPUs (AMD EPYC).", "BoltzTraP2, band interpolation and search for valleys (22 atoms, 15 bands, 109 irreducible k-points): 2 s on 4 vCPUs (AMD EPYC).", "Together these used 14 vCPU-hours."]}}